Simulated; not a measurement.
{"subject": "Segregation of C in place of Si to the coincidence interface of C54 TiSi2(001) with Ta-terminated WC-type TaN(0001)", "series": ["Guests in place of Si at the coincidence interface of C54 TiSi2(001) with Ta-terminated WC-type TaN(0001), in which the guest changes", "C in place of Si at the interfaces of TiSi2 (C54), in which the other material or the faces that meet changes"], "method": "Plane-wave PAW r²SCAN, at a cutoff of 510 eV, with no spin–orbit coupling, zero-point energy or entropy. The periodic cell has 259 sites and one guest for every 1.38 nm² of the interface, 12.6 Å from its images. Its size is fixed, and its second interface, whose atoms are held, is 13.0 Å away across the TiSi2. The learned potential PET-MAD proposed forms at the interface from 112 starts. r²SCAN relaxed 8 of those forms, mostly the likeliest to be lowest. The perfect crystal, in a cell of 96 sites, was searched likewise. Throughout, the perfect crystal included, the guest replaces one Si atom. It may prefer another sort of site, which isn't compared here. A guest beside a vacancy wasn't tried, and a large one may lie lower there. Nor was it tried on the sites of the TaN or inside that, where it may lie lower. Relaxations ran to 0.015 eV/Å, looser than the program's default, on 4 k-points with a Gaussian smearing of 0.25 eV. Each energy is a single point on 19 k-points, at a smearing of 0.15 eV, with a search for lower electronic states, extrapolated to no smearing. In those the program solves a few k-points and interpolates to the rest, which isn't its default, and the search's trials take a coarser mesh. The other cells' meshes are about as dense. The other methods are such single points on r²SCAN's lowest structures, scaled to their own volume of TiSi2: PBEsol (480 eV, lengths × 0.996) and RPBE (480 eV, lengths × 1.0114). Neighbours are an element's atoms up to 1.25 times as far as its nearest. A segregation energy is a form's energy less that of the guest's lowest form in the perfect crystal, so a negative one means that the interface binds it. Whether the guest would dissolve or precipitate isn't tested.", "known_errors": "In our tests on 6 cases at interfaces, twice the area moved the lowest segregation energy by 0.04 eV on average (8% of the mean size, and at most 0.11 eV), and the change in the work of separation by 0.07 eV on average (8% of the mean size, and at most 0.18 eV). Harder searches on other potentials found a form over 0.05 eV lower, in the bulk or at the interface, in none of 20 random cases, and on the faces in 4 of 20. None of those tests had a compound wire or SiO2. ", "lab_check": "Too few measurements could be compared to pass or fail our segregation energies at interfaces. Against the only one, a loosely measured enthalpy at Al's interface with Al₂O₃, r²SCAN bound the guest too weakly, by 57% of the measured size.", "clean_interface": {"method": "r²SCAN", "surface_cells_of_wire_and_partner": [7, 19], "angle_between_their_shortest_lattice_vectors_deg": 4.2, "wire_strain_percent": 0, "partner_principal_strains_percent": [-1.2, -1.8], "wire_thickness_A": 13.0, "partner_thickness_A": 11.1, "wire_atoms_in_a_full_layer": 21, "wire_atoms_added_at_the_interface": 0, "wires_outer_layers": [{"atoms": 21, "spacing_from_the_partners_first_layer_A": 2.35}], "pairs_across_the_interface": {"Si-N": {"shortest_A": 3.7}, "Si-Ta": {"shortest_A": 2.55, "within_3.37_A": {"pairs_per_nm2": 26.2, "mean_A": 2.8}}, "Ti-N": {"shortest_A": 3.95}, "Ti-Ta": {"shortest_A": 2.62, "within_3.96_A": {"pairs_per_nm2": 21.8, "mean_A": 3.23}}}, "work_of_separation_J_m2": 4.22, "work_of_parting_one_layer_within_the_wire_J_m2": 2.88, "found_by": "learned potentials' searches over translations and the number of the wire's formula units, with the lowest forms relaxed in r²SCAN. The orientation and termination were chosen, and the interface was kept sharp."}, "doubts": ["Some of these results are doubtful; see the notes after them."], "in_the_perfect_crystal": [{"form": "off its site, with one Si site left empty 1.7 Å away", "r²SCAN": {"site_without_the_guest": {"neighbours": "5 Si at a mean 2.66 Å and 5 Ti at a mean 2.67 Å", "Voronoi_volume_A3": 13.9}, "guest_off_that_site_A": 1.73, "guest_to_neighbours_A": {"Si": [1.92, 1.92, 1.93], "Ti": [2.47, 2.55, 2.57, 2.61]}, "guest_Voronoi_volume_A3": 11.7, "largest_move_of_the_host_A": 0.23, "guest_Bader_charge_e": -2.54}}], "at_the_interface": [{"form": "in place of Si, 1.5 Å from the plane", "such_places_per_nm2": 0.73, "r²SCAN": {"site_without_the_guest": {"neighbours": "3 Si at a mean 2.59 Å, 4 Ti at a mean 2.60 Å and 1 Ta at a mean 2.55 Å", "Voronoi_volume_A3": 14.1}, "guest_to_neighbours_A": {"Si": [2.04, 2.07], "Ti": [2.25, 2.33, 2.42, 2.48], "Ta": [2.42]}, "guest_Voronoi_volume_A3": 11.1, "largest_move_of_the_host_A": 0.62, "guest_Bader_charge_e": -2.1, "segregation_energy_eV": -2.12}}, {"form": "off its site, 0.2 Å from the plane, with one Si site left empty 2.0 Å away", "such_places_per_nm2": 0.73, "r²SCAN": {"site_without_the_guest": {"neighbours": "3 Si at a mean 2.56 Å, 4 Ti at a mean 2.63 Å and 1 Ta at a mean 2.55 Å", "Voronoi_volume_A3": 14.1}, "guest_off_that_site_A": 2.03, "guest_to_neighbours_A": {"Si": [1.87], "Ta": [2.08, 2.25, 2.25], "Ti": [2.22, 2.27]}, "guest_Voronoi_volume_A3": 11.0, "largest_move_of_the_host_A": 0.47, "guest_Bader_charge_e": -2.25, "segregation_energy_eV": -2.08}}, {"form": "off its site, 0.2 Å from the plane, with one Si site (the roomiest) left empty 1.9 Å away", "such_places_per_nm2": 0.73, "r²SCAN": {"site_without_the_guest": {"neighbours": "3 Si at a mean 2.73 Å, 4 Ti at a mean 2.75 Å and 3 Ta at a mean 2.81 Å", "Voronoi_volume_A3": 15.4}, "guest_off_that_site_A": 1.86, "guest_to_neighbours_A": {"Si": [1.88], "Ti": [2.04], "Ta": [2.12, 2.15, 2.25]}, "guest_Voronoi_volume_A3": 12.3, "largest_move_of_the_host_A": 0.3, "guest_Bader_charge_e": -2.1, "segregation_energy_eV": -1.86}}, {"form": "off its site, 0.2 Å from the plane, with one Si site left empty 2.1 Å away", "such_places_per_nm2": 0.73, "r²SCAN": {"site_without_the_guest": {"Voronoi_volume_A3": 15.1}, "guest_off_that_site_A": 2.06, "guest_to_neighbours_A": {"Si": [1.88], "Ti": [2.0], "Ta": [2.09, 2.15, 2.25]}, "guest_Voronoi_volume_A3": 11.9, "largest_move_of_the_host_A": 0.38, "guest_Bader_charge_e": -2.05, "segregation_energy_eV": -1.61}}, {"form": "in place of Si, 0.3 Å from the plane", "such_places_per_nm2": 0.73, "r²SCAN": {"site_without_the_guest": {"Voronoi_volume_A3": 14.8}, "guest_off_that_site_A": 0.87, "guest_to_neighbours_A": {"Ta": [2.2, 2.2, 2.2], "Ti": [2.2, 2.24, 2.31], "N": [2.95]}, "guest_Voronoi_volume_A3": 11.1, "largest_move_of_the_host_A": 1.04, "guest_Bader_charge_e": -1.84, "segregation_energy_eV": -1.57}}, {"form": "in place of Si, 3.5 Å from the plane (the tightest site)", "such_places_per_nm2": 0.73, "r²SCAN": {"site_without_the_guest": {"neighbours": "5 Si at a mean 2.59 Å and 5 Ti at a mean 2.68 Å", "Voronoi_volume_A3": 13.6}, "guest_off_that_site_A": 0.61, "guest_to_neighbours_A": {"Si": [1.93, 2.05, 2.14], "Ti": [2.28, 2.37, 2.46, 2.69]}, "guest_Voronoi_volume_A3": 10.5, "largest_move_of_the_host_A": 0.92, "guest_Bader_charge_e": -2.22, "segregation_energy_eV": -0.42}}], "lowest_form": {"segregation_energy_eV": {"r²SCAN": -2.12, "PBEsol": -2.22, "RPBE": -2.0}, "agreement": "The methods agree on the sign. In r²SCAN, PBEsol and RPBE the interface binds the guest. They span 0.22 eV, or 10% of the largest."}, "cohesion": {"method": "The cell is parted between its two materials by 13 Å of vacuum, with a dipole correction, and relaxed. The change in the work of separation is the guest's energy on the faces less that in its lowest form at the interface (Rice and Wang's measure), so a positive one strengthens it and a negative one embrittles it. This is ideal brittle parting, with no plasticity, and it matters only as far as the guest gathers there. r²SCAN relaxed 12 forms on the faces, all but one from the potential. The two materials stay joined at the cell's second interface.", "lab_check": "This sort missed its lab check, of the sign of a guest's effect on adhesion. With the guest in the lowest form that counted on either face, r²SCAN (in some cases r²SCAN+rVV10) had the right sign in 12 of 13 cases where it lowers a measured adhesion, and in 6 of 11 where it raises one (3 of 11 before we found values on oxides' faces unsound, and stopped counting them). With the guest kept on the wire's face those were 9 of 13 and 9 of 11. Most of the measurements are loose, and a bare face can be far more reactive than a real one.", "doubts": ["Some of these results are doubtful; see the notes after them."], "with_the_guest_on_the_face_of_the_wire": {"form": "in place of Si, 0.6 Å beneath the outermost plane of the face of TiSi2, though open to the vacuum", "r²SCAN": {"site_without_the_guest": {"neighbours": "2 Si at a mean 2.34 Å and 3 Ti at a mean 2.68 Å"}, "guest_off_that_site_A": 0.73, "guest_to_neighbours_A": {"Si": [1.8, 1.82], "Ti": [2.15, 2.19, 2.32]}, "largest_move_of_the_host_A": 1.29, "guest_Bader_charge_e": -2.64, "change_in_work_function_eV": -0.09, "segregation_energy_eV": -3.04}, "change_in_work_of_separation_eV_per_guest": {"r²SCAN": -0.93, "RPBE": -1.02}}, "with_the_guest_on_the_face_of_the_other_material": {"form": "1.3 Å beyond the outermost plane of the face of TaN, with one Si site left empty on the other face", "r²SCAN": {"site_without_the_guest": {"neighbours": "3 Si at a mean 2.64 Å and 4 Ti at a mean 2.68 Å"}, "guest_to_neighbours_A": {"Ta": [2.06, 2.06, 2.06], "N": [2.73]}, "largest_move_of_the_host_A": 0.27, "guest_Bader_charge_e": -1.45, "change_in_work_function_eV": 0.02}}, "notes_on_the_results": {"doubts": ["Relaxed again without the guest, the host of the form on the TiSi2 ends in another form, 0.08 eV below the clean parted cell in r²SCAN. The guest's energies there count from that host. If it takes that form only once the guest has gone, they're too high by as much.", "In r²SCAN, on the faces, the cell without the guest is magnetic, which may be an artefact.", "The clean TiSi2 parts more easily within itself, so this isn't where the joint would break, and its own atoms may also gain by staying on the other face."]}}, "structure": {"about": "The lowest form at the interface, relaxed in r²SCAN, in Å, from the guest outwards. The interface is normal to z.", "cell": [[11.873, 4.132, 0.0], [2.315, 12.397, 0.0], [0.434, 0.321, 24.169]], "atoms": "C 0.00 0.00 0.00; Si -1.79 -0.91 0.38; Si -0.71 0.78 -1.78; Ti 1.95 1.10 0.23; Ti 0.27 -2.31 0.19; Ti 1.45 -0.63 -1.83; Ta 0.02 0.11 2.42; Ti -1.91 1.56 0.25; Si -1.00 -2.00 -1.93; Si 2.77 -1.54 0.47; Si 1.51 2.18 -1.99; Si 0.24 3.31 0.59; Ti -3.23 -0.57 -1.82; Ta -1.61 -2.29 2.63; Ta 1.32 -2.50 2.67; Ta -2.85 0.33 2.68; Ta 2.92 -0.11 2.66; Ta 1.66 2.52 2.67; Ta -1.26 2.74 2.72; Ti -0.80 3.56 -1.79; Si 1.60 -3.34 -1.76; Ti -0.84 -0.56 -4.00; Si -3.16 2.14 -1.93; Si 3.80 0.86 -1.79; Si -4.30 -0.11 0.50; Si -2.03 -3.81 0.41; N -0.08 -1.55 4.07; Si 1.57 0.79 -4.00; N 1.52 0.83 4.07; N -1.34 1.05 4.10; Si -0.87 2.18 -3.97; Si 4.57 0.44 0.50; Si -2.11 4.13 0.45; Si 1.50 -1.99 -3.99; Si 3.88 -1.95 -1.83; Si 2.75 3.88 0.35; Si -3.20 -3.30 -1.80; Ti -0.78 -4.69 -1.74; Si 3.08 -4.01 0.44; Si -3.18 0.79 -4.01; Si -4.29 2.93 0.00; Si -0.78 -3.33 -3.99; N -2.95 -1.33 4.15; N 2.78 -1.76 4.15; N 0.26 3.42 4.17; Ti -4.61 -2.89 0.27; Si 1.63 4.95 -1.81; Ta 0.03 0.11 5.52; Si -3.27 -1.98 -3.99; Si 0.75 -5.46 0.45; Ta -0.41 -4.86 2.66; Ti 3.90 -0.55 -3.95; Ti 1.53 3.60 -3.99; Ta -4.47 -2.02 2.76; Ta 4.14 -2.74 2.68; Ti 3.92 3.58 -1.90; Ta -4.13 2.95 2.53; Ta 4.52 2.25 2.62; Ta 0.35 5.06 2.76; Ti 0.54 5.94 0.27; N -1.73 -3.94 4.14; Si 3.88 2.17 -4.00; N 1.15 -4.17 4.13; N -4.25 1.28 4.10; N 4.43 0.60 4.12; N 3.14 3.23 4.12; N -2.65 3.67 4.12; Si 5.26 3.12 0.31; Ta -1.59 -2.28 5.55; Ta 1.28 -2.50 5.56; Ta -3.21 -4.66 2.64; Ta -2.85 0.33 5.55; Ti -3.22 3.58 -4.00; Ta 2.90 -0.11 5.56; Ti 0.33 1.50 -6.09; Si 0.39 -1.25 -6.15; Ta 1.64 2.49 5.57; Ta -1.24 2.72 5.57; Si -5.72 -1.98 -1.84; Ti 1.57 -4.68 -3.97; Si -0.81 4.97 -3.94; Ta 3.23 4.95 2.62; Si -2.08 0.09 -6.15; Si 3.97 -3.27 -4.01; Si 2.69 0.08 -6.11; Ti -5.60 -0.60 -4.00; Ti -3.21 -4.70 -3.97; Ti -2.02 -2.63 -6.14; Si -4.30 -5.50 0.41; Si -2.01 2.87 -6.10; Si -3.20 -6.09 -1.79; N -0.09 -1.55 7.00; N -1.35 1.05 7.00; N -4.59 -3.72 4.15; N 1.52 0.83 7.01; Ti 2.75 -2.62 -6.15; Si 2.73 2.89 -6.10; Si -0.85 -6.07 -3.95; Si 0.33 -4.00 -6.16; N 1.86 5.84 4.14; Ta -0.33 -4.89 5.57; Ta -4.47 -2.07 5.58; Si 0.29 4.28 -6.09; Ta 4.16 -2.72 5.57; Si 3.92 4.97 -4.01; Ta -4.13 2.94 5.54; Ta 4.52 2.28 5.57; Ti -5.63 -4.69 -1.73; Ta 0.37 5.11 5.59; Si -5.56 -3.32 -3.96; Si 3.91 6.29 -1.84; Si -4.36 -1.25 -6.16; Ti -4.41 1.49 -6.12; N -2.97 -1.34 7.01; N 2.78 -1.78 7.02; Ti 5.28 5.74 0.21; N 0.26 3.44 7.03; N 5.99 3.01 4.15; Ta -3.22 -4.68 5.58; Ta -6.03 -4.48 2.65; Si 5.15 -1.20 -6.09; Ta 3.25 4.89 5.57; Ti 5.09 1.51 -6.13; Ta 6.11 4.64 2.66; N -1.71 -3.95 7.01; Si 0.26 0.15 -8.23; N 1.17 -4.17 7.01; N -3.33 -6.33 4.15; Si 6.35 4.96 -1.92; N -4.24 1.27 7.00; N 4.40 0.61 7.02; N 3.14 3.22 7.02; N -2.63 3.66 7.02; Si -1.95 -5.34 -6.12; N 4.75 5.61 4.13; Ta 0.03 0.11 8.45; Si -4.43 -4.00 -6.14; Si -2.00 -1.22 -8.30; Si 0.30 2.93 -8.17; Ti -2.07 1.51 -8.30; Ti 2.70 5.67 -6.11; Ti 2.72 1.48 -8.20; Ti 0.39 -2.62 -8.38; Si 2.77 -1.25 -8.33; Ta -1.59 -2.29 8.46; Ta -2.85 0.33 8.44; Ta 1.28 -2.50 8.46; Ta -4.82 -7.02 2.66; Ta 2.90 -0.11 8.47; Ta -1.24 2.72 8.47; Si 5.05 4.25 -6.11; Ta 1.65 2.50 8.49; Ta 4.80 7.24 2.67; Si -5.62 -6.05 -3.95; N -4.59 -3.74 7.03; N 1.87 5.83 7.02; Ta -6.09 -4.46 5.57; Si -2.04 4.24 -8.17; Si -5.46 -7.46 -1.88; Si -4.50 0.12 -8.29; Ti -6.61 -6.75 0.20; Si -2.05 -4.02 -8.31; Ta 6.13 4.68 5.57; Si 2.64 4.25 -8.19; Si 2.75 -4.04 -8.28; N -6.22 -6.13 4.13; Si 5.05 0.14 -8.30; N 6.02 3.01 7.02; Si 6.25 6.31 -4.01; Si -4.37 2.91 -8.21; Ta -0.33 -4.90 8.46; Ta -4.47 -2.08 8.47; Ta 4.16 -2.72 8.48; Ti -4.43 -2.62 -8.37; Ta -4.13 2.94 8.46; Ta 4.52 2.28 8.48; Si 0.46 -5.36 -8.29; Ta 0.37 5.10 8.48; N -0.11 -1.55 9.89; N -1.33 1.05 9.87; Ti 0.34 5.65 -8.29; N -3.34 -6.35 7.03; Ti -4.37 -6.74 -6.06; N 1.53 0.83 9.94; Ti 6.27 7.72 -1.91; Si 5.06 2.93 -8.27; N 4.75 5.61 7.02; Ta -3.21 -4.68 8.48; Ta -4.83 -7.07 5.58; Ta 3.26 4.88 8.47; Ta 4.86 7.28 5.57; N -2.96 -1.34 9.88; N 2.76 -1.78 9.91; Si 1.40 2.15 -10.13; Ti 1.39 -0.49 -10.35; N 0.27 3.44 9.93; Si 5.10 7.04 -6.11; Si -0.91 0.97 -10.57; Si -4.31 -5.39 -8.21; Si -0.88 -1.82 -10.54; N -1.71 -3.95 9.90; N 1.17 -4.17 9.90; N -4.25 1.26 9.88; N 4.41 0.63 9.90; N -2.64 3.66 9.93; N 3.15 3.22 9.95; Ti -3.35 -0.75 -10.39; Ti -0.86 3.59 -10.35; N 6.35 7.99 4.10; Ti 5.07 5.65 -8.22; N -6.21 -6.13 7.03; Si 3.74 0.70 -10.55; Si 1.88 -3.36 -10.56; Si -3.20 2.08 -10.60; Ti -0.69 -4.48 -10.38; Ta -6.09 -4.47 8.48; Ta 0.01 0.08 11.39; Ta 6.14 4.67 8.47; Si 4.17 -1.86 -10.55; Si -3.15 -3.39 -10.52; Ti 3.68 3.47 -10.34; N -4.59 -3.75 9.92; N 1.88 5.80 9.88; Ta -2.84 0.36 11.27; Ta 1.20 -2.48 11.37; Ta -1.59 -2.28 11.39; Ta -1.24 2.72 11.34; Ta 2.94 -0.09 11.37; Si 1.46 5.11 -10.60; Ta 1.64 2.50 11.50; N 6.06 2.99 9.91; Ta -4.83 -7.07 8.50; Ta 4.87 7.28 8.47; Si -6.77 -8.15 -6.11; Si -5.93 -1.76 -10.58; N -3.34 -6.35 9.94; Ta -0.34 -4.96 11.29; N 4.77 5.62 9.93; Ta -4.39 -2.10 11.38; N 6.36 8.01 7.01; Ta 4.10 -2.75 11.39; Ta 0.36 5.11 11.35; Ta -4.16 2.89 11.37; Ta 4.57 2.29 11.38; Ti -5.44 -4.69 -10.32; Ti -6.77 -6.72 -8.20; Si -3.14 -6.18 -10.54; Si 3.85 6.14 -10.42; Ta -3.19 -4.65 11.41; Ta 3.30 4.92 11.38; Si 6.29 5.14 -10.41; N -6.22 -6.15 9.95; Si -5.46 -7.37 -10.12; Ta -6.12 -4.48 11.38; Ta 6.17 4.62 11.41; N 6.36 8.00 9.91; Ta -4.83 -7.08 11.51; Ta 4.85 7.35 11.42; Ti 6.41 7.80 -10.35"}, "notes_on_the_results": {"doubts": ["In r²SCAN, at the interface, the cell without the guest is magnetic, which may be an artefact."]}, "run_times": ["relaxations with the learned potential PET-MAD, which propose the guest's sites, 3 runs (96 to 259 atoms): 109 to 1,296 s each on 16 vCPUs (AMD EPYC, Intel Xeon).", "r²SCAN relaxation, 5 runs (96 atoms): 71 to 350 s each on 8 vCPUs (AMD EPYC, Intel Xeon).", "r²SCAN single point, with a search for lower electronic states, in the DFT code, 2 runs (96 atoms): 318 to 498 s each on 8 vCPUs (AMD EPYC, Intel Xeon).", "PBEsol stresses of the perfect crystal, for its lattice, in the DFT code (6 atoms): 76 s on 16 vCPUs (AMD EPYC).", "PBEsol single point, with a search for lower electronic states, in the DFT code, 2 runs (96 atoms): 167 to 182 s each on 8 vCPUs (AMD EPYC).", "RPBE stresses of the perfect crystal, for its lattice, in the DFT code (6 atoms): 59 s on 16 vCPUs (AMD EPYC).", "RPBE single point, with a search for lower electronic states, in the DFT code, 2 runs (96 atoms): 148 to 241 s each on 8 vCPUs (AMD EPYC).", "r²SCAN relaxation, 2 runs (259 atoms): 25 to 37 s each on one H200.", "r²SCAN relaxation, 11 runs (259 atoms): 978 to 7,590 s each on 16 vCPUs (AMD EPYC, AMD EPYC 9755, Intel Xeon).", "r²SCAN single point, with a search for lower electronic states, in the DFT code, 2 runs (259 atoms): 188 to 469 s each on one H200.", "r²SCAN relaxation, 26 runs (259 atoms): 27 to 87 s each on one H100.", "r²SCAN single point, with a search for lower electronic states, in the DFT code, 9 runs (259 atoms): 178 to 460 s each on one H100.", "PBEsol single point, with a search for lower electronic states, in the DFT code, 4 runs (259 atoms): 68 to 110 s each on one H100.", "PBEsol single point, with a search for lower electronic states, in the DFT code, 2 runs (259 atoms): 68 to 94 s each on one H200.", "RPBE single point, with a search for lower electronic states, in the DFT code, 4 runs (259 atoms): 81 to 147 s each on one H100.", "RPBE single point, with a search for lower electronic states, in the DFT code, 2 runs (259 atoms): 87 to 153 s each on one H200."]}